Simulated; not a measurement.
{"formula": "RbAg3Cd4F12", "space_group": "Im-3", "property": "refractive index and optical absorption", "method": {"name": "r²SCAN by independent particles, moved to HSE06's gap, without excitons, local fields, phonons or spin–orbit coupling", "program": "dft", "known_error": "In our tests on 54 crystals with direct gaps over 1.2 eV, it missed the refractive index measured below the gap by 3% on average, while Abbe numbers were about a quarter too high, and absorption near the edge was often only half the measured."}, "notes": ["The onsets share the error of HSE06's gap. In our tests on 80 compounds of Cu or Ag, HSE06 missed the measured gap by 0.35 eV on average, and was usually too narrow.", "The remaining notes are on the crystal's structure and ground state.", "r²SCAN puts Cu's and Ag's filled d levels too high, so such a compound's gap is typically 1 to 2 eV too narrow, and can close."], "structure": {"cell": {"a": 8.517}, "sites": [["Rb", "2a", 0, 0, 0], ["Ag", "6b", 0, 0.5, 0.5], ["Cd", "8c", 0.25, 0.25, 0.25], ["F", "24g", 0, 0.1904, 0.2961]], "relaxed_in": "r²SCAN", "starting_structure": "a calculated one from the Alexandria database"}, "values": {"refractive_index_at_long_wavelengths": 1.6, "electronic_permittivity": 2.56, "refractive_index_at_589_nm": 1.62, "abbe_number": 44, "onset_of_direct_absorption_at_1_per_μm_eV": 4.05, "onset_above_band_gap_eV": 1.01, "onset_of_direct_absorption_at_10_per_μm_eV": 6.25, "direct_absorption_at_589_nm_per_μm": 0, "efficiency_of_an_ideal_solar_cell_0.5_μm_thick_by_direct_absorption_percent": 0.9}, "ground_state": {"method": "r²SCAN", "program": "dft", "energy_above_hull_meV_per_atom": 30, "magnetic_order": "none"}, "notes_on_the_results": {"notes": ["Every transition is moved up by 1.48 eV, which makes the least direct gap 3.04 eV, as in HSE06. That is also its band gap.", "The transition across r²SCAN's least direct gap, at Γ, is forbidden or nearly so: its Kane energy 2|p|²/m is under 0.01 eV. No transition at that point up to 3.0 eV higher has a mean Kane energy of 1 eV.", "Direct absorption that is under 1 per μm, but can still matter in a thick piece, begins at the least direct gap of 3.04 eV.", "Up to 10 eV, the mean ε₂, smoothed by 0.1 eV, has a peak of 1.3 at 7.3 eV.", "Sunlight (AM1.5G) offers 1.7 mA/cm² above the band gap of 3.04 eV, of which a film 500 nm thick on a mirror, with no reflection at its front, absorbs 0.4. With only the radiative loss of a perfect absorber with that gap, a film's efficiency would be 0.9%."]}, "run_times": {"this_property": ["HSE06 single point with band energies (20 atoms, 3×3×3 k-mesh, bands at 3 k-points): 23 s on 16 vCPUs (Intel Xeon).", "r²SCAN single point with independent-particle optics (20 atoms, 4×4×4 k-mesh, 180 bands, k·p interpolation between the k-points): 69 s on 4 vCPUs (Intel Xeon).", "r²SCAN single point with independent-particle optics (20 atoms, 4×4×4 k-mesh, 1 k-point for the optics, 30 empty bands): 19 s on 4 vCPUs (Intel Xeon).", "Together these used 12 vCPU-minutes."]}}